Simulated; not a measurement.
{"formula": "Pt2Au3Zn4", "space_group": "C2/m", "property": "orbital make-up of the electronic states", "method": {"name": "r²SCAN, with Löwdin's projections of the states", "program": "our DFT code", "known_error": "In our tests on 61 crystals, our DFT code and VASP agreed within 0.05 eV on a centre and 1 point on a share nine times in ten, but another choice of orbitals often changes a share by 10 to 60% of itself, and typically moves a centre by 0.1 eV, or by 0.3 for an early metal's d and 0.7 for a metal's p."}, "notes": ["Our DFT code projects the states on free atoms' orbitals, made orthogonal by Löwdin's method, and our own script averages over energy, so counts and shares are approximate.", "A shell's centre is the mean energy of the middle 80% of its filled states, over all its element's atoms, and its marks are the means around their 10% and 90% points. Its count includes its share of the bonds, so a formally empty shell has one too.", "In our tests against measurement (in arXiv:1505.05245 and arXiv:2007.11150), r²SCAN put the d states of Zn and Cd 1.6 to 3.2 eV too high.", "Energies are from the Fermi level, and states are counted down to −12 eV, or −17 for Zn 3d. A shell may have gaps between its marks, so its centre is a mean and needn't be a level. Weight in a distant band can pull a mark far out, and the centre too.", "Densities of states are of both spins, and are converged to about 5%, except beside narrow peaks and in dips. Those at the Fermi level are averaged over about 0.1 eV, so beside a steep edge they take in its tail.", "These states are calculated without spin–orbit coupling, which would split Au 5d and Pt 5d."], "caution": "Some of these results are doubtful; see the notes after them.", "values": {"filled_shells": {"Pt 5d": {"electrons_per_atom": 9.4, "centre_eV": -3.28, "lower_mark_eV": -6.2, "upper_mark_eV": -1.8}, "Au 5d": {"electrons_per_atom": 9.8, "centre_eV": -5.07, "lower_mark_eV": -7.1, "upper_mark_eV": -2.9}, "Zn 3d": {"electrons_per_atom": 10.0, "centre_eV": -7.71, "lower_mark_eV": -8.2, "upper_mark_eV": -6.6}}, "states_at_the_fermi_level_per_eV_per_atom": 0.22, "mean_states_per_eV_per_atom_in_ranges_from_the_fermi_level": {"−1.5 to 0 eV": 0.3, "−0.3 to 0 eV": 0.22, "0 to 0.3 eV": 0.21, "0 to 1.5 eV": 0.26}, "shares_at_the_fermi_level_percent": {"Pt 5d": 17, "Au 5d": 9, "Zn 3d": 1, "the rest": 73}, "states_at_the_fermi_level_per_eV_per_atom_of_its_element": {"Pt 5d": 0.17, "Au 5d": 0.056, "Zn 3d": 0.006}}, "structure": {"cell": {"a": 8.293, "b": 4.023, "c": 8.368, "beta": 101.39}, "sites": [["Pt", "4i", 0.3345, 0, 0.7914], ["Au", "2a", 0, 0, 0], ["Au", "4i", 0.3343, 0, 0.4253], ["Zn", "4i", 0.0066, 0, 0.3311], ["Zn", "4i", 0.3343, 0, 0.1093]], "relaxed_in": "r²SCAN", "starting_structure": "a calculated one from the Alexandria database"}, "ground_state": {"method": "r²SCAN", "program": "our DFT code", "energy_above_hull_meV_per_atom": 40, "magnetic_order": "none"}, "notes_on_the_results": {"notes": ["Within 1.5 eV of the Fermi level the density of states, per eV and atom and averaged over about 0.1 eV, is highest (0.47) at −1.40 eV. Within 1.5 eV of the Fermi level it is lowest (0.21) at −0.05 eV.", "The rest of the states lies in shells that aren't named, such as most elements' outer s, or in no orbital, as between the atoms. At the Fermi level it is so large that the named shells are a poor description. Most metals' empty p shells aren't projected on, so their neighbours' counts and shares take in part of that weight."]}, "run_times": {"this_property": ["Our DFT code, r²SCAN single point with density of states (9 atoms, 500 k-points, 2,592-point k-mesh for the density of states): 35 s on 16 vCPUs (AMD EPYC)."]}}